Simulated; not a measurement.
{"formula": "TiAu2", "space_group": "I4/mmm", "property": "relaxed structure and ground state", "method": {"name": "r²SCANh", "program": "dft", "in_general": "The crystal is relaxed with density functional theory in a plane-wave PAW code, using r²SCANh, a hybrid of r²SCAN with a tenth of exact exchange, with spin. DFT starts from a learned potential's guess (PET-MAD or PET-OMat) where that lies near the starting structure, and from the starting structure too where the guess goes far. A few collinear magnetic orders are tried wherever a moment survives, and the relaxation keeps the starting symmetry unless such an order lowers it. All this is at 0 K, for perfectly ordered crystals, without zero-point energy, spin–orbit coupling, a Hubbard U or long-range dispersion forces. Here r²SCAN relaxes each crystal first and searches its magnetic orders. r²SCANh then relaxes it again on a coarser k-mesh, and its energy is corrected to the usual mesh by the change that r²SCAN shows between the two. That leaves an error of about 2 meV per atom in an insulator, and up to 20 in a metal. Where both functionals give a crystal no moments and a gap of over 0.15 eV, and r²SCAN shows that the coarser mesh displaces its structure, that is corrected in the same way.", "caveats": ["In a magnetic alloy or element, r²SCANh has several states of the d orbitals, and one of lower symmetry may lie below this one. In our tests in HSE06 one did in four of eight such metals, by 0.04 to 0.21 eV per atom. Opposed spins can themselves lower the symmetry and reach such a state, so the difference between the two orders may be off by as much."]}, "notes": ["In a magnetic alloy or element, r²SCANh has several states of the d orbitals, and one of lower symmetry may lie below this one. In our tests in HSE06 one did in four of eight such metals, by 0.04 to 0.21 eV per atom. Opposed spins can themselves lower the symmetry and reach such a state, so the difference between the two orders may be off by as much.", "r²SCANh began from r²SCAN's result, and ran on a coarser k-mesh. Its energy is corrected to the usual mesh by the change that r²SCAN shows between the two, which in a metal leaves it uncertain by 5 to 20 meV per atom."], "structure": {"cell": {"a": 3.426, "c": 8.596}, "sites": [["Ti", "2a", 0, 0, 0], ["Au", "4e", 0, 0, 0.3357]], "relaxed_in": "r²SCANh", "starting_structure": "a calculated one from the Materials Project", "before_relaxation": {"space_group": "I4/mmm", "cell": {"a": 3.437, "c": 8.579}, "sites": [["Ti", "2a", 0, 0, 0], ["Au", "4e", 0, 0, 0.3356]]}}, "values": {"volume_Å3_per_atom": 16.82, "density_g_per_cm3": 14.54, "band_gap_eV": 0.0, "magnetic_order": "antiferromagnetic", "net_spin_moment_μB_per_formula_unit": 0.0, "largest_atomic_spin_moment_μB": 0.76}, "notes_on_the_results": {"notes": ["Relaxed TiAu₂: space group I4/mmm, 3 atoms in the primitive cell, 16.82 Å³ per atom, 14.54 g/cm³", "Neighbours: Ti has 10 Au (8 at 2.80 and 2 at 2.89 Å) and 4 Ti at 3.43 Å. Au has 5 Ti (4 at 2.80 and 1 at 2.89 Å) and 5 Au (1 at 2.83 and 4 at 2.84 Å).", "Formation energy: −0.496 eV per atom, from hcp Ti (space group P6_3/mmc) and fcc Au (space group Fm-3m).", "Magnetism: antiferromagnetic, with no net moment. Spins are parallel out to 4.85 Å, and opposed in all of the Ti–Ti pairs at 4.93 Å and in none at 6.85 Å. The spins form alternating (001) layers, 4.3 Å apart. The moments within atomic spheres, whose radii are about 0.4 of each atom's shortest bond and so grow with it, are Ti ±0.76, Au ±0.03 μB. r²SCAN searched the magnetic orders from six collinear starts, and its best with opposed spins was then relaxed in r²SCANh, as were parallel spins. In r²SCANh it lies 24 meV per Ti below them, give or take 60 on these k-meshes, which is too little to rank them. In r²SCAN itself, the best order with opposed spins lies 18.0 meV per Ti below parallel spins.", "r²SCAN had relaxed the crystal to 16.87 Å³ per atom.", "Band gap (r²SCANh): none, so it is a metal."]}, "run_times": {"this_calculation": ["r²SCAN single point, 11 runs: from 3 s (3 atoms, 200 k-points, spin-polarised) to 12 s (3 atoms, 4,608 k-points, spin-polarised) on 4 vCPUs (AMD EPYC), summing to 71 s.", "r²SCAN single point, 2 runs (spin-polarised): 11 s (12 atoms, 256 k-points, light settings) and 12 s (6 atoms, 2,000 k-points) on 16 vCPUs.", "r²SCAN relaxation (3 atoms, 864 k-points, spin-polarised, 6 steps): 8 s on 4 vCPUs (AMD EPYC).", "r²SCAN relaxation (3 atoms, 4,000 k-points, spin-polarised, 6 steps): 19 s on 16 vCPUs (Intel Xeon).", "r²SCAN single point (6 atoms, 300 k-points, spin-polarised, light settings): 15 s on 4 vCPUs (AMD EPYC).", "r²SCANh single point, 4 runs (spin-polarised): from 90 s (3 atoms, 576 k-points) to 3.7 min (6 atoms, 288 k-points) on 16 vCPUs, summing to 12 min.", "r²SCANh single point, with its SCF unconverged (6 atoms, 288 k-points, spin-polarised): 2.3 min on 16 vCPUs (Intel Xeon).", "r²SCANh relaxation, 2 runs (spin-polarised, 4 steps): 2.8 min (3 atoms, 576 k-points) and 4.4 min (6 atoms, 288 k-points) on 16 vCPUs (AMD EPYC).", "Together these used 6.0 vCPU-hours."]}}